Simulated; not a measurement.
{"formula": "HgCdTe2", "space_group": "Pmn2_1", "property": "point defect", "of": {"defect": "In on Cd's site"}, "method": {"name": "HSE06 supercell at one k-point, with the atoms held where r²SCAN+rVV10 left them after a search in PBEsol, and corrected for its size", "program": "VASP 6.6.1, with our DFT code for the band gap and the permittivities, and pydefect 0.10.1 for the correction"}, "notes": ["Charges from +1 to −1 were calculated, in a supercell of 48 atoms whose images lie 11.0 Å apart. There, at one mean-value k-point, away from Γ, VASP relaxed twelve defect structures with PBEsol, and then, with r²SCAN+rVV10, the best at each charge that the defect held. A relaxation stops, often at its first step in the second functional, once it is predicted to gain under 4 meV more in the first or 8 meV in the second, and that gain is counted. One that runs out of steps may have up to 50 meV left. The size correction (after Kumagai and Oba) uses a static permittivity of 13.5 to 14.5 by axis, from our DFT code's perturbation theory with r²SCAN. That functional gives this crystal a direct gap of only 0.34 eV, so the permittivity is a rough one, from a coarse k-mesh that avoids the points of high symmetry.", "A shallow level's depth isn't the hybrid's own, since the model takes its mass and permittivity from the study in r²SCAN.", "The remaining notes are on the crystal's structure and ground state.", "The ground state's two gaps alone don't show whether spin–orbit coupling has inverted the bands.", "With spin–orbit coupling a gap in r²SCAN+rVV10 is usually too narrow, unless the bands are inverted, so it needn't be nearer the real one than the gap without."], "caution": "Some of these results are doubtful; see the notes after them.", "values": {"host_band_gap_eV": 0.72, "stable_charges": [1, 0], "transition_levels": [{"charges": "+1/0", "above_valence_band_eV": 0.72, "below_conduction_band_eV": 0.0, "kind": "shallow donor"}]}, "structure": {"cell": {"a": 4.604, "b": 7.965, "c": 7.568}, "sites": [["Hg", "2a", 0, 0.0829, 0], ["Cd", "2a", 0, 0.4177, 0.4997], ["Te", "2a", 0, 0.0841, 0.3739], ["Te", "2a", 0, 0.4173, 0.8729]], "relaxed_in": "r²SCAN+rVV10", "starting_structure": "a calculated one from the Alexandria database"}, "ground_state": {"method": "r²SCAN+rVV10", "program": "our DFT code", "energy_above_hull_meV_per_atom": 9, "magnetic_order": "none"}, "notes_on_the_results": {"notes": ["VASP then ran HSE06 on two of the defect's structures and on the perfect cell, with the atoms held. Those are the states that were stable in r²SCAN or might become so, and the hybrid hasn't tested any other charge. The valence-band top is the perfect cell's highest level, moved by r²SCAN's step from its k-point to the true top, and the gap of 0.7 eV is HSE06's by our DFT code. These values leave out spin–orbit coupling, which narrows the ground state's gap by 0.23 eV.", "As the Fermi level rises through the gap, the defect's charge goes from +1 to 0. (+1/0) is shallow: no deeper state of its electron was found, and a hydrogen-like model with a calculated band mass of 0.065 free-electron masses binds it by under 0.01 eV. No negative state was found to be stable in the gap.", "Counting from the valence-band top, the study from r²SCAN+rVV10's energies, in the same gap, has (+1/0) shallow, under 0.01 eV from the conduction-band bottom by a hydrogen-like model.", "At a charge of +1, it has 4 Te at 2.83 Å, where Cd had 4 Te at 2.82 Å.", "With so narrow a gap in r²SCAN the bands are far from parabolic, so the band mass is rough, and so is a shallow level's depth. Only the nearest neighbours are listed, so longer bonds may be left out.", "Another form of this crystal is 5 meV per atom lower, so this one may be unstable to a distortion that this supercell can't hold.", "The remaining notes are on the crystal's structure and ground state.", "In r²SCAN+rVV10, a gap as narrow as this crystal's is often half the real one, or less."], "on_the_method": {"known_error": "Twenty donors' levels were 0.13 eV from measured ones on average, but the eight deeper than 0.1 eV were 0.3 off and the worst 1.2."}}, "run_times": {"this_property": ["Our DFT code, r²SCAN single point, 2 runs (8 atoms): 10 s (45 k-points) and 20 s (144 k-points) on 4 vCPUs.", "Our DFT code, r²SCAN single point with band energies (8 atoms, 90 k-points, bands at 111 k-points): 14 s on 16 vCPUs (AMD EPYC).", "Our DFT code, r²SCAN single point with band energies, 2 runs (8 atoms, 90 k-points, bands at 4 k-points): 15 to 18 s each on 4 vCPUs (AMD EPYC).", "Our DFT code, HSE06 single point (8 atoms, 54 k-points): 1.8 min on 16 vCPUs (AMD EPYC).", "Our DFT code, r²SCAN single point with band energies (8 atoms, 72 k-points, bands at 4 k-points): 15 s on 4 vCPUs (AMD EPYC).", "Our DFT code, r²SCAN DFPT permittivity and Born charges with their ground state (8 atoms, 45 k-points): 3.0 min on 16 vCPUs (AMD EPYC).", "Our DFT code, r²SCAN DFPT Γ-point phonons with their ground state (8 atoms, 45 k-points): 15 min on 16 vCPUs (AMD EPYC).", "pydefect, finite-size charge corrections, 13 runs: 1 to 2 s each on 4 vCPUs, summing to 23 s.", "Its runs, timed or not, include those on the perfect crystal, and the semilocal search for the defect's structures."]}}